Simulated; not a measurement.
{"formula": "PbAlO(BO3)", "space_group": "Pnma", "property": "the elastic constants, and the bulk, shear and Young's moduli", "method": {"name": "small strains, starting from the crystal as relaxed in BLYP", "program": "our DFT code", "run_in": "BLYP", "as_run": ["Our DFT code strained the relaxed crystal, in BLYP."], "by_quantity": ["bulk modulus: BLYP, Hill's mean"], "in_general": "The cell is strained slightly along each independent direction, its atoms are relaxed, and the elastic constants are read from the stresses, in the ground state's own method and magnetic order. The moduli are Hill's means for a dense polycrystal at 0 K. They say how a perfect crystal gives at first, and nothing of when it yields or breaks. Our DFT code, VASP or ABINIT gives the forces and stresses, and our own scripts fit the constants to them. Outside our DFT code they also relax the atoms, and they correct VASP's stress for its cutoff."}, "notes": ["Our DFT code strained the relaxed crystal, in BLYP."], "caution": "Some of these results are doubtful; see the notes after them.", "values": {"bulk_modulus_in_GPa": 65, "shear_modulus_in_GPa": 40, "Young's_modulus_in_GPa": 100}, "structure": {"cell": {"a": 7.317, "b": 5.884, "c": 8.166}, "sites": [["Pb", "4c", 0.084, 0.25, 0.3601], ["Al", "4a", 0, 0, 0], ["B", "4c", 0.2708, 0.25, 0.7554], ["O", "4c", 0.1634, 0.25, 0.8954], ["O", "4c", 0.4103, 0.25, 0.3899], ["O", "8d", 0.1724, 0.5472, 0.1829]], "relaxed_in": "BLYP", "starting_structure": "a measured one from the Crystallography Open Database"}, "notes_on_the_results": {"notes": ["Elastic constants in GPa (atoms relaxed under strains of about 1%, x along a and y in the plane of a and b): C₁₁ = 63.3, C₁₂ = 27.6, C₁₃ = 63.1, C₂₂ = 200, C₂₃ = 52.7, C₃₃ = 115, C₄₄ = 66.6, C₅₅ = 58.5, C₆₆ = 46.9.", "A polycrystal, by Hill's mean: bulk modulus 65.4 GPa, shear modulus 40.4 GPa, Young's modulus 100 GPa, Poisson's ratio 0.24. The crystal is so anisotropic that the mean is only a rough guide, since Reuss's and Voigt's bounds put the shear modulus between 30.6 and 50.1 GPa."]}, "run_times": {"this_calculation": ["Our DFT code, BLYP relaxation in a fixed cell for the elastic constants, 7 runs (28 atoms, 54 k-points): from 8 s (4 steps) to 25 s (5 steps) on 16 vCPUs, summing to 98 s."]}}